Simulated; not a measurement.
{"molecule": "SiH3(CH2SiMe3)", "what": "The cross section and rate for the ionisation of (trimethylsilylmethyl)silane by electrons, with its polarisability, in the gas", "formula": "C4H14Si2", "ligands": {"CH2SiMe3": "trimethylsilylmethyl"}, "about": "Each species is calculated as one molecule in vacuum, in its lowest form found. Molecules are chosen to fill series, and some have never been made.", "series": ["The ions of Si(CH2SiMe3)X3, in the gas", "The ions of SiH3X, in the gas"], "method": {"structure": "The lowest form found of the neutral, a singlet, from starts that the learned potential OrbMol-v2 proposed. It was relaxed in ωB97X-D3(BJ), in PySCF.", "cross_section": "The binary-encounter-Bethe (BEB) model of Kim and Rudd (Phys. Rev. A 50, 3954), a formula with no fitted constant, on the binding and kinetic energies of Hartree–Fock orbitals from PySCF 2.15.1. Those are in def2-TZVP. The level with the largest share (97%) of the orbital that ωB97X-D3(BJ)'s ion lacks is moved to ωB97M-V's vertical ionisation energy, as is any that lies above that, and the others keep Hartree–Fock's energies, which are often too deep. The rates depend strongly on those levels, so they're rougher than the peak. It's the total over all the ions that a collision gives, but leaves out excitation followed by autoionisation. Orbitals of like energies are listed together. Atoms beyond Ne have that basis uncontracted, and SBKJC core potentials, after Huo and Kim (Chem. Phys. Lett. 319, 576). Ionisation from those cores is left out.", "on_G₀W₀'s_levels": "The same sum, on ωB97X-D3(BJ)'s orbitals in that basis, with their binding energies from PySCF's G₀W₀ (density-fitted, by analytic continuation), and with no level moved. Each estimates a band of the photoelectron spectrum, without spin–orbit coupling, though beyond about 20 eV a real band often breaks up into satellites. Levels that DFT puts deeper than 40 eV only keep DFT's energies, and are marked so. A level's make-up is Löwdin's, in the free atoms' orbitals.", "dipole_and_polarisability": "ωB97M-V without its VV10 term, in PySCF, with all electrons in x2c-TZVPPall and diffuse functions. The polarisability is the electronic part alone, from the dipole in small static fields."}, "checks_against_measurements": ["On 13 measured peak cross sections of main-group molecules (etchants, CO2 and halides of Si, Ga, Ge and Sn), BEB on Hartree–Fock's levels is off by a mean of 1.54 Å² (20.6%), and it misses the limits that were set beforehand (20% in values, 50% in their differences, and 85% of those with the right sign). Its mean signed error is -9.8%, and its largest is 3.71 Å². Its differences between related molecules are 38% off, and 10 of the 11 that are clearly not zero have the right sign. On those 13, BEB on G₀W₀'s levels is off by 22.7%, and misses the limits too. On 7 more (alcohols, oxides of nitrogen and C2H2), which are too few to judge, the two are off by 12.5% and 20.6%, or 16.1% and 19.5% with a rough value for SiMe4.", "The rates, and the cross sections away from the peak, aren't checked.", "On 240 measured photoelectron bands up to 20 eV, of 50 small closed-shell molecules with no metal (matched in order), G₀W₀ is off by a mean of 0.24 eV (1.6%) and at most 1.0 eV, which passes the limit of 3% that was set beforehand. On 58 measured first bands of closed shells, many with heavy atoms, G₀W₀ is off by a mean of 0.15 eV (1.3%) and at most 0.5 eV, which passes the limit of 3% that was set beforehand. Radicals' aren't checked.", "On 16 measured polarisabilities (of hydrides, halides, three metallocenes and OsO4), ωB97M-V is off by a mean of 0.31 Å³ (3.6%), which passes the limit of 6% that was set beforehand, as do its trends. It had no case like this one, so this counts as unchecked."], "vertical_ionisation_energy_eV": {"ωB97M-V": 10.17, "PBE0-D3(BJ)": 9.87, "r²SCAN-D4": 9.66, "B2GP-PLYP-D3(BJ)": 10.14, "CCSD(T)": 10.29}, "Hartree–Fock_orbitals_[binding_eV,kinetic_eV,electrons]": [[11.2, 27.6, 2, "moved to the ionisation energy"], [11.6, 28.4, 4], [12.6, 20.0, 2], [12.7, 17.2, 2], [13.3, 21.2, 2], [14.4, 26.4, 4], [14.7, 25.2, 2], [15.2, 23.8, 4], [15.6, 22.5, 4], [17.0, 20.5, 2], [18.9, 11.9, 2], [25.1, 32.4, 6], [26.6, 26.8, 2], [304.7, 435.9, 8]], "BEB_cross_section_Å²": {"12 eV": 0.334, "15 eV": 2.02, "20 eV": 6.59, "30 eV": 13.0, "50 eV": 17.9, "70 eV": 18.7, "100 eV": 17.9, "200 eV": 13.8, "500 eV": 7.87, "1000 eV": 4.71}, "its_peak": {"eV": 69, "Å²": 18.7}, "BEB_rate_coefficient_for_Maxwellian_electrons_m³_per_s": {"kT = 2 eV": {"value": 3.1e-16, "with_the_methods'_highest_and_lowest_ionisation_energies": [3e-16, 3.5e-16]}, "kT = 3 eV": {"value": 3e-15, "with_the_methods'_highest_and_lowest_ionisation_energies": [3e-15, 3.2e-15]}, "kT = 5 eV": {"value": 2.3e-14, "with_the_methods'_highest_and_lowest_ionisation_energies": [2.2e-14, 2.3e-14]}, "kT = 10 eV": {"value": 1.3e-13, "with_the_methods'_highest_and_lowest_ionisation_energies": [1.3e-13, 1.3e-13]}}, "on_G₀W₀'s_levels": {"G₀W₀_levels_[binding_eV,kinetic_eV,electrons,make-up]": [[10.5, 28.2, 2, "64% C 2p, 20% Si 3p"], [10.9, 29.0, 4, "66% C 2p"], [12.0, 20.7, 2, "38% H 1s, 32% C 2p"], [12.1, 17.0, 2, "60% H 1s, 31% Si 3p"], [12.6, 21.9, 2, "38% C 2p, 35% H 1s"], [13.6, 27.0, 4, "58% C 2p, 40% H 1s"], [13.9, 25.6, 2, "58% C 2p, 37% H 1s"], [14.3, 24.1, 4, "58% C 2p, 35% H 1s"], [14.7, 22.6, 4, "57% C 2p, 32% H 1s"], [15.7, 20.9, 2, "58% C 2p, 20% Si 3s"], [17.5, 12.4, 2, "39% H 1s, 39% Si 3s"], [22.0, 33.1, 6, "51% C 2s, 35% H 1s"], [23.2, 26.6, 2, "48% C 2s, 29% H 1s"], [278.8, 435.5, 8, "99% C 1s", "DFT's"]], "BEB_cross_section_Å²": {"12 eV": 0.449, "15 eV": 2.76, "20 eV": 7.97, "30 eV": 15.0, "50 eV": 20.0, "70 eV": 20.6, "100 eV": 19.6, "200 eV": 14.9, "500 eV": 8.49, "1000 eV": 5.07}, "its_peak": {"eV": 66, "Å²": 20.7}, "BEB_rate_coefficient_for_Maxwellian_electrons_m³_per_s": {"kT = 2 eV": 4e-16, "kT = 3 eV": 3.8e-15, "kT = 5 eV": 2.7e-14, "kT = 10 eV": 1.5e-13}, "agreement": "Its first level, at 10.53 eV, is 3% above ωB97M-V's vertical ionisation energy. Its peak is 11% above that on Hartree–Fock's levels, and its rate at kT = 3 eV is 26% above theirs."}, "in_ωB97M-V": {"dipole_moment_D": 1.01, "mean_polarisability_Å³": 15.5}, "atoms_in_ωB97X-D3(BJ)_Å": "Si 0.000 0.000 0.000; H 0.836 0.277 -1.201; H -1.086 1.017 0.040; H 0.854 0.196 1.203; C -0.994 -1.856 3.014; Si -1.862 -2.146 1.380; C -2.358 -3.948 1.248; C -3.391 -1.068 1.278; C -0.703 -1.724 -0.036; H -0.737 -0.794 3.153; H -1.637 -2.159 3.856; H -0.060 -2.437 3.077; H -1.477 -4.607 1.308; H -3.047 -4.231 2.060; H -2.865 -4.150 0.290; H -3.141 -0.001 1.384; H -4.105 -1.328 2.076; H -3.905 -1.199 0.311; H 0.137 -2.441 -0.033; H -1.243 -1.866 -0.987", "run_times": ["ωB97X-D3(BJ) relaxations of a neutral species, with its vibrations, and its single points in four functionals and with spin–orbit coupling, and its ions at that structure, its Hartree–Fock orbitals and its dipole in small fields, in PySCF (20 atoms): 582 s on 8 vCPUs (AMD EPYC).", "ωB97X-D3(BJ) single points of a neutral and its cation, with the neutral's Hartree–Fock orbitals and G0W0 levels, in PySCF (20 atoms): 109 s on 4 vCPUs (Intel Xeon)."]}